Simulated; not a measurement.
{"formula": "CeSbO4Cl", "space_group": "C2/m", "property": "effective masses", "method": {"name": "r²SCAN without spin–orbit coupling or phonons, as the bare bands' conductivity masses, averaged over each edge's carriers at 300 K", "program": "The DFT code and BoltzTraP2 26.3.1"}, "notes": ["A carrier's mass is the harmonic mean over directions.", "The distance to the next band is the least at one k-point, among the states within 0.1 eV of the edge.", "A density-of-states mass gives the effective density of states at 300 K, and can lie under the conductivity mass where a band isn't parabolic.", "Spin–orbit coupling on its heavy atoms can change the masses markedly.", "Values are capped at 50 mₑ. A heavier mass is only rough, and the interpolation's noise can make it far too light.", "Coordinates of k are in the reciprocal axes of the conventional cell.", "The remaining notes are on the crystal's structure and ground state.", "The gap in r²SCAN is typically 20 to 30% too narrow, by our tests.", "With spin–orbit coupling a gap in r²SCAN is usually too narrow, so it needn't be nearer the real one than the gap without."], "caution": "Some of these results are doubtful; see the notes after them.", "values": {"electron_mass_mₑ": "over 50", "electron_masses_by_direction_mₑ": {"at 16° from the normal to the bc plane": "over 50", "at 16° from c": "over 50", "along b": "over 50"}, "electron_density_of_states_mass_mₑ": 39, "effective_density_of_conduction_states_at_300_K_per_cm3": 6.2e+21, "conduction_bottom_at": "Γ", "distance_to_the_next_conduction_band_eV": 0.0, "hole_mass_mₑ": 7.2, "hole_masses_by_direction_mₑ": {"along a": 3.1, "along b": 12, "normal to the ab plane": "over 50"}, "hole_density_of_states_mass_mₑ": 14, "effective_density_of_valence_states_at_300_K_per_cm3": 1.3e+21, "valence_top_at": "near k = (0.01, 0.36, 0.45)", "distance_to_the_next_valence_band_eV": 0.0}, "structure": {"cell": {"a": 9.74, "b": 7.388, "c": 8.235, "beta": 123.79}, "sites": [["Ce", "4i", 0.2122, 0, 0.2459], ["Sb", "4i", 0.1418, 0, 0.7239], ["O", "4i", 0.0847, 0, 0.9167], ["O", "4i", 0.1007, 0, 0.4521], ["O", "8j", 0.2423, 0.28, 0.212], ["Cl", "4i", 0.4677, 0, 0.6697]], "relaxed_in": "r²SCAN", "starting_structure": "a calculated one from the Alexandria database"}, "ground_state": {"method": "r²SCAN", "program": "dft", "energy_above_hull_meV_per_atom": 87, "magnetic_order": "none"}, "notes_on_the_results": {"notes": ["Electrons, whose edge lies at Γ: 65 mₑ at 16° from the normal to the bc plane, 180 at 16° from c and 290 along b, with a harmonic mean of 120. Their density-of-states mass, with all bands and valleys, is 39.2 mₑ. At the edge's own wavevector, the next band lies 0.04 eV higher. Among the states within 0.1 eV of the edge, that vertical distance falls to zero.", "Holes, whose edge lies at a point near k = (0.01, 0.36, 0.45): 3.09 mₑ along a, 11.8 along b and 130 normal to the ab plane, with a harmonic mean of 7.20. Their density-of-states mass, with all bands and valleys, is 13.8 mₑ. At the edge's own wavevector, the next band lies 0.31 eV lower. Among the states within 0.1 eV of the edge, that vertical distance falls to zero.", "The conduction band may be cerium's 4f, which r²SCAN misplaces."], "on_the_method": {"known_error": "We have no test on bands as narrow as its electrons' and holes', whose masses depend strongly on the functional, and whose real carriers often hop as small polarons."}}, "run_times": {"this_property": ["r²SCAN single point with band energies, 5 runs (14 atoms, 36 k-points): from 9 s (bands at 72 k-points) to 19 s (bands at 320 k-points) on 16 vCPUs (Intel Xeon), summing to 76 s.", "r²SCAN single point with band energies (14 atoms, 36 k-points, bands at 1 k-point): 7 s on 4 vCPUs (Intel Xeon).", "BoltzTraP2, band interpolation and Boltzmann transport (14 atoms, 17 bands, 424 irreducible k-points): 12 s on 4 vCPUs (AMD EPYC).", "Together these used 22 vCPU-minutes."]}}